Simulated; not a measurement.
{"formula": "CuGaTe0.5S1.5", "space_group": "I-42d", "property": "random alloy", "of": {"alloy": "CuGa(Te1-xSx)2", "x": 0.75}, "method": {"name": "r²SCAN+rVV10 on a special quasirandom cell of 96 atoms, at 0 K and without the entropy of mixing; the gap is HSE06's without spin–orbit coupling, self-consistent on one k-point, plus what a dense mesh adds in the end members, and with degenerate band edges averaged", "program": "The DFT code, and icet 4.0 for the arrangement", "known_error": "In our tests on 14 alloys of tetrahedral semiconductors, the gap (with spin–orbit coupling, where that was calculated) was on average 0.2 eV narrower than the measured one (mostly at low temperature)."}, "notes": ["The distances are means over each shared site's 4 nearest atoms.", "The formation energy is relative to fcc Cu, α-Ga, trigonal Te and orthorhombic S₈."], "caution": "Some of these results are doubtful; see the notes after them.", "structure": {"cell": {"a": 5.472, "c": 10.849}, "sites": [["Cu", "4a", 0, 0, 0], ["Ga", "4b", 0, 0, 0.5], [{"Te": 0.25, "S": 0.75}, "8d", 0.2463, 0.25, 0.125]], "relaxed_in": "r²SCAN+rVV10", "starting_structure": "one between the relaxed CuGaTe2 and CuGaS2, both begun in the structure of CuGaTe2, which is a calculated one from the Materials Project"}, "values": {"band_gap_eV": 1.56, "band_gap_with_spin_orbit_eV": 1.53, "gap_type": null, "bowing_at_this_x_eV": null, "end_members_gaps_in_this_structure_eV": {"CuGaTe2": 1.39, "CuGaS2": 2.2}, "mixing_energy_meV_per_atom": 43.2, "interaction_parameter_eV_per_shared_site": 0.46, "formation_energy_eV_per_atom": -0.571, "density_g_per_cm3": 5.01, "volume_Å3_per_atom": 20.3, "volume_above_vegards_law_percent": 0.0, "mean_nearest_neighbour_distances_Å": {"Cu–Te": 2.55, "Cu–S": 2.3, "Ga–Te": 2.57, "Ga–S": 2.32}}, "ground_state": {"method": "r²SCAN+rVV10", "program": "dft", "energy_above_hull_meV_per_atom": 43}, "notes_on_the_results": {"notes": ["The valence top has only 43% of its weight at Γ, unlike an end member's, so the gap counts as neither direct nor indirect. It may be narrower in a larger cell.", "The gap with spin–orbit coupling is HSE06's, less the 0.03 eV that the coupling takes from r²SCAN+rVV10's gap in this cell.", "The bowing has no value, since a band edge is unlike the end members'. Taken as they stand, the gaps would give 2.33 eV.", "The structure is the supercell's average, in CuGaTe2's symmetry, and the atoms lie up to 0.42 Å from its sites. A learned potential took the relaxation's first steps, and DFT finished it."]}, "run_times": {"this_property": ["r²SCAN+rVV10 single point, 4 runs (8 atoms): from 6 s (75 k-points) to 12 s (75 k-points, spin-polarised) on 4 vCPUs (AMD EPYC), summing to 37 s.", "r²SCAN+rVV10 relaxation (8 atoms, 5×5×5 k-mesh, 5 steps): 11 s on 4 vCPUs (AMD EPYC).", "r²SCAN+rVV10 single point with band energies, 2 runs (8 atoms, 147 k-points): 7 s (bands at 3 k-points) and 17 s (bands at 70 k-points) on 4 vCPUs (AMD EPYC).", "r²SCAN+rVV10+SOC single point with band energies, 2 runs (8 atoms, 75 k-points): 14 s (bands at 8 k-points) and 35 s (with a search for the band edges over many further k-points) on 16 vCPUs (Intel Xeon).", "The learned potential PET-MAD, first guess at the structure, which DFT may not use (8 atoms): 16 s on 4 vCPUs (AMD EPYC).", "r²SCAN+rVV10 single point, 4 runs (8 atoms): from 9 s (75 k-points, spin-polarised) to 14 s (96 k-points) on 4 vCPUs (AMD EPYC), summing to 42 s.", "r²SCAN+rVV10 relaxation (8 atoms, 75 k-points, 6 steps): 10 s on 4 vCPUs (AMD EPYC).", "r²SCAN+rVV10 relaxation (96 atoms, 2×2×2 k-mesh, 4 steps): 1.9 min on 16 vCPUs (AMD EPYC).", "r²SCAN+rVV10 single point with band energies, 4 runs (8 atoms): from 6 s (12 k-points, bands at 3 k-points) to 12 s (75 k-points, bands at 61 k-points) on 4 vCPUs (AMD EPYC), summing to 34 s.", "r²SCAN+rVV10 single point with band energies (96 atoms, 1 k-point, bands at 1 k-point): 23 s on 16 vCPUs (AMD EPYC).", "The learned potential PET-MAD, relaxations of the shaken end members, with the choice of their supercell (96 atoms): 2.3 min on 4 vCPUs (AMD EPYC).", "HSE06 single point with band energies, 4 runs (8 atoms, bands at 3 k-points): from 14 s to 22 s (both of those: 12 k-points) on 16 vCPUs (AMD EPYC), summing to 76 s.", "icet and the learned potential PET-MAD, search for a special quasirandom structure, and its relaxation to start DFT from (96 atoms): 1.9 min on 4 vCPUs (AMD EPYC).", "r²SCAN+rVV10+SOC single point with band energies, 2 runs (8 atoms, 12 k-points, bands at 3 k-points): 13 to 23 s each on 4 vCPUs (AMD EPYC).", "r²SCAN+rVV10+SOC single point with band energies (96 atoms, 1 k-point, bands at 1 k-point): 88 s on 16 vCPUs (AMD EPYC).", "HSE06 single point with unfolded bands (96 atoms, 1 k-point, bands at 1 k-point): 14 min on 32 vCPUs (AMD EPYC).", "Together these used 9.4 vCPU-hours.", "Of these, the runs added for a random alloy's supercell (methods run: r²SCAN+rVV10, a learned potential, HSE06, r²SCAN+rVV10+SOC) used 9.2 vCPU-hours.", "A calculation may also rest on runs that weren't added for it.", "Its runs, timed or not, include those on its pure end members."]}}